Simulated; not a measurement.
{"formula": "In4Se3", "space_group": "Pnnm", "property": "relaxed structure and ground state", "method": {"name": "LDA", "program": "dft", "in_general": "The crystal is relaxed with density functional theory in a plane-wave PAW code, using LDA, the local density approximation, with spin. DFT starts from a learned potential's guess (PET-MAD or PET-OMat) where that lies near the starting structure, and from the starting structure too where the guess goes far. A few collinear magnetic orders are tried wherever a moment survives, and the relaxation keeps the starting symmetry unless such an order lowers it. All this is at 0 K, for perfectly ordered crystals, without zero-point energy, spin–orbit coupling, a Hubbard U or long-range dispersion forces.", "caveats": ["Its PAW files were made for PBE, and in tests two programs' LDA formation energies typically differed by 0.01 eV per atom, and by 0.02 in oxides."]}, "values": {"volume_Å3_per_atom": 26.03, "density_g_per_cm3": 6.34, "formation_energy_eV_per_atom": -0.402, "band_gap_eV": 0.0, "magnetic_order": "none"}, "structure": {"cell": {"a": 12.104, "b": 14.751, "c": 4.082}, "sites": [["In", "4g", 0.0239, 0.1842, 0], ["In", "4g", 0.1022, 0.4238, 0], ["In", "4g", 0.1435, 0.0265, 0], ["In", "4g", 0.1603, 0.7064, 0], ["Se", "4g", 0.3441, 0.4151, 0], ["Se", "4g", 0.3524, 0.089, 0], ["Se", "4g", 0.3624, 0.7699, 0]], "relaxed_in": "LDA", "starting_structure": "a calculated one from the Materials Project", "before_relaxation": {"space_group": "Pnnm", "cell": {"a": 12.485, "b": 15.579, "c": 4.115}, "sites": [["In", "4g", 0.0263, 0.188, 0], ["In", "4g", 0.1069, 0.4247, 0], ["In", "4g", 0.1439, 0.0361, 0], ["In", "4g", 0.1603, 0.7108, 0], ["Se", "4g", 0.343, 0.4293, 0], ["Se", "4g", 0.3472, 0.0988, 0], ["Se", "4g", 0.3599, 0.7705, 0]]}}, "notes_on_the_results": {"notes": ["Relaxed In₄Se₃: space group Pnnm, 28 atoms in the primitive cell, 26.03 Å³ per atom, 6.34 g/cm³", "Neighbours: In1 has 2 In at 2.74 and 2.75 Å and 4 Se (2 at 2.77 and 2 at 3.32 Å) [InSe₄, all to one side, with angles of 76, 94, 95 and 168°]. In2 has 5 Se (1 at 2.93, 2 at 3.08 and 2 at 3.23 Å) and 3 In (1 at 3.34, 1 at 3.66 and 1 at 3.71 Å) [2 more Se at 3.65 Å]. In3 has 3 Se (2 at 2.63 and 1 at 2.69 Å) and 1 In at 2.74 Å [InSe₃, with angles of 99 and 102°]. In4 has 3 Se (1 at 2.62 and 2 at 2.68 Å) and 2 In at 2.75 and 3.71 Å [InSe₃, with angles of 99 and 107°]. Se1 has 5 In (2 at 2.63, 1 at 2.93 and 2 at 3.32 Å). Se2 has 5 In (2 at 2.68, 1 at 2.69 and 2 at 3.23 Å). Se3 has 5 In (1 at 2.62, 2 at 2.77 and 2 at 3.08 Å).", "Formation energy: −0.402 eV per atom, from tetragonal In (space group I4/mmm) and trigonal Se (space group P3_121).", "Magnetism: no moments survive from a start with parallel spins.", "Band gap (LDA): none, or under 0.05 eV, as the valence and conduction bands touch or nearly do. They are at most 0.01 eV apart, and the search goes no further. The density of states at the Fermi level, averaged over about 0.1 eV, is under 0.02 per eV per atom."]}, "run_times": {"this_calculation": ["LDA single point, 3 runs (28 atoms): from 12 s (20 k-points, light settings) to 47 s (12 k-points, spin-polarised) on 4 vCPUs (AMD EPYC), summing to 80 s.", "LDA relaxation, 2 runs (28 atoms): 22 s (81 k-points, 4 steps) and 91 s (24 k-points, 9 steps) on 16 vCPUs (AMD EPYC).", "LDA single point with band energies, 4 runs (28 atoms, 40 k-points): from 16 s (bands at 24 k-points) to 49 s (bands at 65 k-points) on 16 vCPUs (AMD EPYC), summing to 98 s.", "Together these used 62 vCPU-minutes."]}}